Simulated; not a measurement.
{"material": "P4/mbm YB₄(110) on P6₃/mmc Hf(10-10)", "family": "joints between two conductors", "design": {"substrate": "Hf", "film": "YB4", "fit": 1}, "method": "One abrupt interface between two stoichiometric slabs in vacuum, at 0 K, with the film strained to the substrate. Indices are on the axes of each space group's standard setting. Each crystal was relaxed beforehand in r²SCAN+rVV10 in VASP. The learned potential PET-MAD ranked its faces and endings, and with D3 chose the arrangement, and but for magnetic metals and some other magnets set the film's thinning and inner displacements and each slab's far face, which DFT holds as they are. r²SCAN+rVV10 in our DFT code (PAW, 480 eV, dipole correction) relaxed up to 6 Å on each side of the interface, and the same atoms of each slab alone, for up to three pairs of endings. The values are those of the pair with the highest work of separation less the cost of its two cuts, which is the potential's less what the bare slabs gain in DFT.", "check_against_measurements": {"summary": "The works were compared with published values for 30 pairs. The 6 pairs of solid elements, whose values rest on estimated surface energies, were 0.27 J/m² off (root mean square), but the 24 of a metal on a carbide, nitride or boride, mostly measured as liquid drops and then raised by 28% (the median by which the solid metals' calculated surface energies exceed their liquids' measured surface tensions), were 1.3 J/m² too high on average, and their differences hardly beat predicting none (1.15 against 1.26 J/m²). The work functions of 41 faces, nearly all of elements, were 0.31 eV off, and 0.11 eV too low on average. Works between other compounds, and the distance, are unchecked. About a fifth of the library was added after this comparison: most of its magnets, ordered alloys and semimetals, every crystal of over 24 atoms, and those with Pr, Nd or a noble gas.", "properties": {"work of separation": {"bar": "missed, with an error in a change of 1.18 J/m², against a bar of 0.45 and 1.44 for predicting no change", "least_change_taken_as_resolved": "1.45 J/m²"}, "contact potential": {"bar": "missed, with an error in a change of 0.41 eV, against a bar of 0.30 and 0.82 for predicting no change", "least_change_taken_as_resolved": "0.45 eV"}}}, "warnings": ["Nothing tests how far the two crystals would react in time, or whether this interface could be grown. Other faces, endings or oxygen contents can give very different values."], "substrate": {"formula": "Hf", "space_group": "P6_3/mmc", "lattice_lengths_A": [3.183, 3.183, 5.022], "face": "(10-10)", "cells_in_the_ending": 1, "outer_planes_before_relaxing": "Hf, Hf at 0.9 Å, Hf at 2.8 Å", "bare_work_function_eV": 3.99}, "film": {"formula": "YB4", "space_group": "P4/mbm", "lattice_lengths_A": [7.096, 7.096, 4.013], "face": "(110)", "cells_in_the_ending": 1, "outer_planes_before_relaxing": "B, B₂ at 0.6 Å, YB₂ at 0.9 Å, B₄ at 1.6 Å", "on_the_relaxed_bare_face": "each element's outermost atom lies at a depth of 0.0 Å for B and 0.4 Å for Y", "note": "The lattice lengths are the unstrained crystal's, and the bare levels the strained film's.", "bare_work_function_eV": 4.76}, "fit": "2 cells of YB₄(110) on 5 of Hf(10-10), with [001] along [2-423], in 79.9 Å² and 170 atoms; the film is strained by +1.8% and −2.5% in the plane and +0.4% along its normal", "values": {"work_of_separation_J_per_m2": 4.2, "shortest_distance_across_A": 2.33, "contact_potential_eV": 0.77}, "standard_errors": {}, "definitions": {"work_of_separation_J_per_m2": "The energy to part the interface into two relaxed slabs, with the film still strained.", "shortest_distance_across_A": "The shortest distance between an atom of the substrate and one of the film.", "contact_potential_eV": "The film's work function less the substrate's, on the bare faces that join."}, "search": ["the learned potential PET-MAD, with D3's dispersion, relaxed 32 placings of 2 pairs of endings, and has a work of separation of 4.43 J/m² for this one", "Hf ends, before relaxing and in one cell of its face, in Hf, Hf at 0.9 Å, Hf at 2.8 Å", "YB₄ ends, before relaxing and in one cell of its face, in B, B₂ at 0.6 Å, YB₂ at 0.9 Å, B₄ at 1.6 Å"], "other_endings": ["in the same DFT with YB₄ ending in Y₂B₂, B at 0.9 Å, B₂ at 1.4 Å, YB₂ at 1.8 Å, which ranks 1.38 J/m² behind: contact potential −0.99 eV and work of separation 2.83 J/m², with a bare work function of 3.00 eV for YB₄ and B–Hf nearest across (its joined cell's furthest atom, of Hf, moved 0.81 Å)"], "bonding": "shortest distance across 2.33 Å (B–Hf, the film's atom first); contacts within 1.17 times their covalent radii and 0.7 Å of both atoms' shortest: B–Hf 45.0 per nm² at 2.33–2.83 Å, Y–Hf 2.5 per nm² at 3.34–3.35 Å", "structure": {"cell_A": [[-6.365, 5.022, 0.0], [-3.183, -10.044, 0.0], [0.0, 0.0, 40.32]], "symbols": "Hf Hf Hf Hf Hf Hf Hf Hf Hf Hf Hf Hf Hf Hf Hf Hf Hf Hf Hf Hf Hf Hf Hf Hf Hf Hf Hf Hf Hf Hf Hf Hf Hf Hf Hf Hf Hf Hf Hf Hf Hf Hf Hf Hf Hf Hf Hf Hf Hf Hf Y Y B B B B B B B Y B B B B Y B B B B B Y Y B B B B B B B Y B B B B Y B B B B B Y Y B B B B B B B Y B B B B Y B B B B B Y Y B B B B B B B Y B B B B Y B B B B B Y Y B B B B B B B Y B B B B Y B B B B B Y Y B B B B B B B Y B B B B Y B B B B B", "substrate_atoms": 50, "positions_from_the_learned_potential_A": [[-3.2, -1.25, 6.72], [-4.79, -3.77, 7.61], [-4.78, -1.25, 9.39], [-6.37, -3.77, 10.34], [-3.18, -1.26, 12.16], [-4.77, -3.77, 13.08], [-4.78, -1.24, 14.81], [-6.12, -3.71, 15.96], [-3.19, -1.25, 17.27], [-4.63, -3.21, 18.92], [-6.38, -6.27, 6.72], [-4.79, 1.26, 7.61], [-4.78, 3.77, 9.39], [-6.37, 1.26, 10.34], [-6.37, -6.28, 12.16], [-4.77, 1.26, 13.08], [-7.94, -6.17, 15.08], [-6.37, 1.25, 15.84], [-6.21, -6.33, 17.73], [-4.8, 1.39, 18.54], [-6.38, 3.77, 6.72], [-1.61, -3.77, 7.61], [-1.6, -1.25, 9.39], [-3.19, -3.77, 10.34], [-6.37, 3.77, 12.16], [-1.59, -3.77, 13.08], [-1.57, -1.27, 14.82], [-3.13, -3.82, 15.77], [-6.39, 3.68, 17.82], [-1.55, -3.87, 18.55], [-3.2, -6.27, 6.72], [-1.61, 1.26, 7.61], [-4.78, -6.27, 9.39], [-3.19, 1.26, 10.34], [-3.18, -6.28, 12.16], [-4.77, -8.79, 13.08], [-4.77, -6.28, 14.92], [-3.24, 1.32, 15.77], [-3.25, -6.22, 17.71], [-1.73, 0.7, 18.91], [-6.38, -1.25, 6.72], [-7.97, -3.77, 7.61], [-7.97, -1.25, 9.39], [-3.19, -8.79, 10.34], [-6.37, -1.26, 12.16], [-7.96, -3.77, 13.08], [-7.96, -1.36, 15.05], [-3.41, -8.85, 15.96], [-6.32, -1.15, 17.84], [-7.95, -3.78, 18.24], [-1.99, -6.12, 33.59], [-4.39, -8.97, 33.59], [-5.26, -0.61, 33.59], [-4.28, 0.6, 33.6], [-7.97, -3.77, 32.9], [-3.59, 1.38, 32.33], [-5.97, -1.4, 32.34], [-8.87, -4.83, 31.94], [-7.06, -2.72, 31.95], [-6.37, 1.25, 31.88], [-5.41, 3.63, 31.21], [-0.94, 0.12, 31.22], [-7.32, -1.14, 31.22], [-5.43, -2.65, 31.22], [-3.18, -7.54, 30.56], [-3.84, 1.06, 30.52], [-5.71, -1.08, 30.52], [-9.11, -5.13, 30.15], [-6.81, -2.42, 30.15], [-4.78, -0.01, 29.59], [-5.22, 2.63, 28.72], [-7.53, -0.13, 28.72], [-8.53, -4.43, 28.72], [-7.39, -3.12, 28.72], [-4.78, -0.01, 27.85], [-6.8, -2.42, 27.28], [-9.12, -5.13, 27.28], [-5.7, -1.06, 26.89], [-3.86, 1.05, 26.89], [-3.19, -7.54, 26.9], [-5.43, -2.65, 26.2], [-7.31, -1.14, 26.2], [-0.94, 0.12, 26.2], [-5.43, 3.63, 26.2], [-6.37, 1.25, 25.5], [-7.04, -2.72, 25.51], [-8.89, -4.83, 25.51], [-5.94, -1.37, 25.12], [-3.62, 1.35, 25.12], [-7.96, -3.77, 24.54], [-1.97, -6.14, 23.66], [-4.34, -8.91, 23.7], [-5.35, -0.66, 23.67], [-4.24, 0.66, 23.7], [-7.96, -3.77, 22.77], [-3.65, 1.34, 22.26], [-5.9, -1.35, 22.18], [-8.88, -4.9, 21.83], [-7.04, -2.65, 21.83], [-6.37, 1.25, 21.91], [-5.57, 3.55, 20.97], [-0.94, 0.21, 21.23], [-7.16, -1.05, 20.97], [-5.43, -2.74, 21.24], [-3.1, -7.5, 20.79], [-3.74, 0.85, 20.54], [-5.48, -1.21, 20.37], [-9.16, -5.04, 20.02], [-6.76, -2.51, 20.02], [-3.98, -0.67, 19.55], [-5.17, -3.6, 33.59], [-7.58, -6.46, 33.59], [-2.08, -3.12, 33.59], [-1.1, -1.91, 33.6], [-4.79, -6.28, 32.9], [-0.4, -1.13, 32.33], [-2.79, -3.91, 32.34], [-5.69, -7.34, 31.94], [-3.87, -5.23, 31.95], [-3.18, -1.26, 31.88], [-2.23, 1.12, 31.21], [-4.13, 2.63, 31.22], [-4.14, -3.65, 31.22], [-2.25, -5.16, 31.22], [-6.36, -5.03, 30.56], [-0.66, -1.45, 30.52], [-2.53, -3.59, 30.52], [-5.93, -7.64, 30.15], [-3.62, -4.93, 30.15], [-1.6, -2.52, 29.59], [-2.04, 0.12, 28.72], [-4.35, -2.64, 28.72], [-5.35, -6.94, 28.72], [-4.21, -5.63, 28.72], [-1.6, -2.52, 27.85], [-3.62, -4.93, 27.28], [-5.94, -7.64, 27.28], [-2.52, -3.58, 26.89], [-0.68, -1.46, 26.89], [-6.37, -5.03, 26.9], [-2.25, -5.16, 26.2], [-4.13, -3.65, 26.2], [-4.13, 2.63, 26.2], [-2.25, 1.12, 26.2], [-3.19, -1.26, 25.5], [-3.86, -5.23, 25.51], [-5.7, -7.34, 25.51], [-2.76, -3.88, 25.12], [-0.44, -1.16, 25.12], [-4.78, -6.28, 24.54], [-5.22, -3.66, 23.7], [-7.59, -6.43, 23.66], [-2.14, -3.19, 23.7], [-1.02, -1.86, 23.67], [-4.78, -6.29, 22.78], [-0.47, -1.18, 22.18], [-2.72, -3.87, 22.26], [-5.81, -7.33, 21.86], [-3.75, -5.24, 21.86], [-3.19, -1.26, 22.01], [-2.21, 1.21, 21.25], [-4.26, 2.49, 21.02], [-4.16, -3.74, 21.24], [-2.11, -5.02, 21.02], [-6.46, -5.07, 20.8], [-0.89, -1.32, 20.36], [-2.63, -3.37, 20.54], [-6.01, -7.63, 20.04], [-3.54, -4.94, 20.03], [-2.4, -1.84, 19.55]], "relaxed_positions_A": [[-3.2, -1.25, 6.72], [-4.79, -3.77, 7.61], [-4.78, -1.25, 9.39], [-6.37, -3.77, 10.34], [-3.18, -1.26, 12.16], [-4.77, -3.77, 13.08], [-4.78, -1.23, 14.84], [-6.15, -3.71, 15.95], [-3.2, -1.25, 17.3], [-4.62, -3.17, 18.94], [-6.38, -6.27, 6.72], [-4.79, 1.26, 7.61], [-4.78, 3.77, 9.39], [-6.37, 1.26, 10.34], [-6.37, -6.28, 12.16], [-4.77, 1.26, 13.08], [-7.95, -6.17, 15.03], [-6.36, 1.25, 15.82], [-6.24, -6.36, 17.68], [-4.81, 1.44, 18.53], [-6.38, 3.77, 6.72], [-1.61, -3.77, 7.61], [-1.6, -1.25, 9.39], [-3.19, -3.77, 10.34], [-6.37, 3.77, 12.16], [-1.59, -3.77, 13.08], [-1.58, -1.28, 14.85], [-3.14, -3.8, 15.73], [-6.42, 3.65, 17.85], [-1.56, -3.94, 18.53], [-3.2, -6.27, 6.72], [-1.61, 1.26, 7.61], [-4.78, -6.27, 9.39], [-3.19, 1.26, 10.34], [-3.18, -6.28, 12.16], [-4.77, -8.79, 13.08], [-4.77, -6.28, 14.92], [-3.23, 1.29, 15.74], [-3.28, -6.18, 17.67], [-1.76, 0.64, 18.94], [-6.38, -1.25, 6.72], [-7.97, -3.77, 7.61], [-7.97, -1.25, 9.39], [-3.19, -8.79, 10.34], [-6.37, -1.26, 12.16], [-7.96, -3.77, 13.08], [-7.97, -1.36, 15.02], [-3.4, -8.83, 15.95], [-6.35, -1.15, 17.9], [-7.95, -3.79, 18.26], [-1.99, -6.12, 33.62], [-4.39, -8.97, 33.62], [-5.27, -0.61, 33.62], [-4.28, 0.6, 33.63], [-7.97, -3.77, 32.93], [-3.59, 1.38, 32.36], [-5.98, -1.4, 32.37], [-8.87, -4.83, 31.97], [-7.06, -2.72, 31.98], [-6.37, 1.25, 31.91], [-5.41, 3.63, 31.25], [-0.94, 0.12, 31.25], [-7.32, -1.14, 31.25], [-5.43, -2.65, 31.25], [-3.18, -7.54, 30.59], [-3.84, 1.06, 30.55], [-5.71, -1.08, 30.55], [-9.12, -5.13, 30.18], [-6.81, -2.42, 30.18], [-4.78, -0.01, 29.62], [-5.22, 2.63, 28.75], [-7.53, -0.13, 28.75], [-8.53, -4.43, 28.75], [-7.39, -3.12, 28.75], [-4.78, -0.01, 27.88], [-6.8, -2.42, 27.31], [-9.12, -5.13, 27.31], [-5.7, -1.07, 26.92], [-3.86, 1.05, 26.92], [-3.19, -7.54, 26.93], [-5.43, -2.65, 26.23], [-7.31, -1.14, 26.23], [-0.95, 0.12, 26.23], [-5.43, 3.63, 26.23], [-6.37, 1.25, 25.53], [-7.04, -2.72, 25.54], [-8.89, -4.83, 25.54], [-5.94, -1.37, 25.15], [-3.62, 1.35, 25.15], [-7.96, -3.78, 24.57], [-1.98, -6.14, 23.69], [-4.37, -8.91, 23.72], [-5.35, -0.67, 23.7], [-4.23, 0.66, 23.72], [-7.96, -3.78, 22.81], [-3.66, 1.36, 22.28], [-5.92, -1.35, 22.22], [-8.88, -4.89, 21.87], [-7.05, -2.66, 21.87], [-6.37, 1.25, 21.93], [-5.55, 3.55, 21.01], [-0.93, 0.21, 21.26], [-7.19, -1.06, 21.01], [-5.45, -2.74, 21.26], [-3.12, -7.48, 20.74], [-3.76, 0.86, 20.54], [-5.52, -1.22, 20.42], [-9.17, -5.04, 20.05], [-6.76, -2.51, 20.05], [-4.13, -0.61, 19.54], [-5.17, -3.61, 33.62], [-7.58, -6.46, 33.62], [-2.08, -3.12, 33.62], [-1.1, -1.91, 33.63], [-4.79, -6.28, 32.93], [-0.4, -1.13, 32.36], [-2.79, -3.91, 32.37], [-5.69, -7.34, 31.97], [-3.87, -5.23, 31.98], [-3.19, -1.26, 31.91], [-2.23, 1.12, 31.25], [-4.13, 2.63, 31.25], [-4.14, -3.65, 31.25], [-2.25, -5.16, 31.25], [-6.37, -5.03, 30.59], [-0.66, -1.45, 30.55], [-2.53, -3.59, 30.55], [-5.93, -7.64, 30.18], [-3.62, -4.93, 30.18], [-1.6, -2.52, 29.62], [-2.04, 0.12, 28.75], [-4.35, -2.64, 28.75], [-5.35, -6.94, 28.75], [-4.21, -5.63, 28.75], [-1.6, -2.52, 27.88], [-3.62, -4.93, 27.31], [-5.94, -7.64, 27.31], [-2.52, -3.58, 26.92], [-0.68, -1.46, 26.92], [-6.37, -5.03, 26.93], [-2.25, -5.16, 26.23], [-4.13, -3.65, 26.23], [-4.13, 2.63, 26.23], [-2.25, 1.12, 26.23], [-3.19, -1.26, 25.53], [-3.86, -5.23, 25.54], [-5.7, -7.34, 25.54], [-2.76, -3.88, 25.15], [-0.44, -1.16, 25.15], [-4.78, -6.29, 24.57], [-5.19, -3.66, 23.72], [-7.59, -6.44, 23.69], [-2.15, -3.19, 23.72], [-1.03, -1.86, 23.7], [-4.78, -6.29, 22.81], [-0.46, -1.18, 22.22], [-2.72, -3.88, 22.27], [-5.79, -7.34, 21.88], [-3.77, -5.24, 21.88], [-3.19, -1.26, 21.98], [-2.21, 1.2, 21.25], [-4.25, 2.5, 21.03], [-4.17, -3.73, 21.25], [-2.13, -5.03, 21.03], [-6.44, -5.09, 20.76], [-0.86, -1.31, 20.41], [-2.62, -3.38, 20.54], [-5.99, -7.64, 20.03], [-3.57, -4.93, 20.03], [-2.27, -1.9, 19.53]], "largest_force_eV_per_A": 0.037}, "run_times": ["structure search with the learned potential PET-MAD and D3 (170 atoms): 454 s on 16 vCPUs (AMD EPYC).", "r²SCAN+rVV10 relaxation of a slab in our DFT code, 5 runs (50 to 170 atoms): 72 to 921 s each on 16 vCPUs (Intel Xeon).", "r²SCAN+rVV10 single point of a slab in our DFT code, 5 runs (50 to 170 atoms): 61 to 856 s each on 16 vCPUs (AMD EPYC, Intel Xeon)."]}